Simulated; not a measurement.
{"material": "amorphous Ti₅₆Zr₄₄ oxide", "nominal_atomic_percent": {"O": 66.67, "Ti": 18.67, "Zr": 14.67}, "how_its_cells_were_made": "The learned potential PET-MAD-S 1.6 cooled 6 melts of about 102 atoms (starting temperature 3400 to 4200 K) at 76 to 92 K/ps, with its pressure corrected to DFT's, to 45% of their starting temperature, and then to 300 K in a few ps. VASP, in r²SCAN+rVV10 without spin, then relaxed each glass's atoms and volume at 0 K. Springs kept the hot anions from pairing. So fast a quench leaves more disorder than a real glass has, and the composition may really crystallise or unmix.", "cell": "Number 6 of 6. One cell's values scatter about the glass's.", "atoms_in_the_cell": {"O": 68, "Ti": 19, "Zr": 15}, "structure": {"method": "A learned potential's quench, last relaxed in r²SCAN+rVV10 by our DFT code.", "cubic_cell_side_angstrom": 10.559, "positions_angstrom": {"O": [[6.37, 0.69, 4.53], [9.01, 6.54, 0.62], [1.12, 9.09, 6.37], [0.87, 10.39, 9.31], [6.65, 2.15, 6.65], [10.21, 1.47, 4.04], [3.46, 8.24, 0.94], [9.68, 9.95, 2.8], [3.5, 8.57, 5.03], [4.36, 4.28, 4.12], [10.39, 7.94, 4.33], [3.78, 1.14, 7.72], [9.85, 5.81, 2.99], [8.61, 10.19, 5.25], [3.15, 5.83, 2.16], [5.24, 4.69, 1.23], [7.93, 9.44, 10.04], [6.11, 0.47, 8.7], [6.44, 8.75, 4.89], [5.93, 4.56, 9.05], [7.96, 1.27, 2.11], [7.94, 8.13, 2.85], [2.63, 3.14, 1.73], [3.73, 3.27, 9.64], [5.27, 8.78, 9.68], [2.01, 10.33, 4.14], [7.21, 3.24, 4.27], [0.33, 6.31, 6.57], [3.84, 1.54, 4.97], [10.32, 8.74, 0.43], [7.39, 8.56, 7.45], [4.81, 2.08, 2.65], [10.46, 3.28, 9.12], [0.75, 5.77, 8.91], [1.36, 0.74, 1.63], [7.76, 6.48, 8.99], [6.65, 4.82, 6.39], [9.55, 4.15, 4.89], [4.97, 7.62, 2.74], [9.34, 1.0, 10.45], [7.62, 2.46, 9.14], [7.96, 3.89, 1.05], [1.78, 3.08, 4.19], [5.56, 6.89, 7.53], [4.24, 3.9, 7.09], [8.82, 4.85, 7.39], [5.12, 9.85, 6.61], [8.92, 0.22, 7.94], [1.3, 3.75, 6.64], [3.48, 0.07, 10.22], [1.74, 7.83, 9.81], [9.41, 2.48, 6.77], [5.63, 2.06, 0.08], [6.35, 10.0, 1.55], [3.05, 6.2, 6.88], [0.96, 6.04, 0.96], [3.76, 10.2, 2.39], [10.08, 8.04, 8.52], [3.18, 8.99, 7.76], [1.07, 1.03, 6.14], [6.9, 5.63, 2.92], [5.35, 6.53, 4.86], [10.32, 3.33, 2.17], [8.29, 6.66, 5.38], [1.54, 5.61, 4.35], [3.66, 5.98, 9.65], [1.46, 8.47, 2.32], [6.41, 7.2, 0.51]], "Ti": [[10.31, 6.19, 4.9], [4.27, 3.16, 0.73], [4.98, 8.05, 5.97], [7.54, 6.21, 7.12], [4.51, 5.45, 8.12], [0.29, 2.51, 5.41], [4.88, 5.61, 2.94], [7.01, 7.13, 4.13], [7.89, 3.51, 6.05], [2.69, 6.63, 0.42], [0.07, 4.51, 7.82], [4.32, 10.17, 8.72], [10.38, 6.93, 10.08], [9.78, 9.73, 9.24], [3.07, 8.77, 3.15], [9.24, 1.98, 8.68], [5.33, 8.53, 1.11], [5.47, 2.24, 4.3], [6.94, 8.18, 9.18]], "Zr": [[1.35, 4.62, 2.55], [7.08, 10.5, 6.59], [2.91, 4.5, 5.63], [0.03, 10.0, 4.87], [5.35, 2.49, 8.47], [10.03, 1.35, 1.89], [7.04, 5.31, 0.11], [7.22, 0.81, 0.13], [2.89, 10.48, 6.18], [9.92, 7.85, 2.26], [8.49, 4.21, 2.93], [1.57, 7.61, 7.67], [2.84, 1.47, 3.07], [1.88, 9.7, 0.41], [7.59, 10.15, 3.31]]}}, "density": {"method": "The volume that VASP's r²SCAN+rVV10 gave after the learned potential's quench.", "known_error": "It was 4% from the measured density (root mean square) in 45 oxide glasses and dense films.", "g_per_cm3": 4.75}, "thermal_conductivity": {"method": "Calculated by the harmonic theory of Allen and Feldman, in r²SCAN+rVV10 without spin, by our plane-wave PAW DFT code. That relaxed the cell's atoms again at its volume, to 0.003 eV/Å, and found its force constants by perturbation theory, at 500 eV and Γ. They were interpolated to 4×4×4 wavevectors, with the long-ranged forces of the Born charges. A mode's diffusivity sums its couplings to the others by the heat flux, and we gave that sum's delta function a Gaussian's standard deviation of 1.2 meV, which is four spacings of the lower half of the modes. The modes have Bose–Einstein statistics, and the structure is frozen at every temperature. Anharmonicity, the long free paths of sound waves, any electrons' heat and a film's interfaces are left out.", "known_error": "It usually reads low, and it failed its check on films. For about 55 bulk oxide glasses at room temperature, it gave a median 0.8 of the measured value, and 0.65 to 1.1 for eight in ten. About a quarter of those were measured as diffusivities, which we multiplied by our own heat capacities. For 19 oxide and nitride films the median was 0.8 too, but that range was 0.5 to 1.6, and it predicted the changes between one laboratory's films no better than assuming none. In–Zn and In–Ga–Zn oxides read 0.45 to 0.75, and no oxide of Hf or Zr could be checked. Other temperatures are nearly unchecked, and the cold values can be much lower still, as Si₃N₄'s was at 100 K.", "at_300_k_w_per_m_k": 1.12, "along_x_y_and_z_at_300_k_w_per_m_k": [1.11, 1.1, 1.14], "by_temperature_w_per_m_k": {"100 K": 0.497, "150 K": 0.737, "200 K": 0.91, "250 K": 1.03, "300 K": 1.12, "400 K": 1.22, "500 K": 1.28, "600 K": 1.32}}, "dielectric_response": {"method": "Perturbation theory in r²SCAN+rVV10 by our DFT code, on a shifted 2×2×2 mesh, with the ions' part from the harmonic modes at Γ. One soft mode can dominate that part in a cell.", "known_error": "These weren't themselves checked against measurements. In 356 oxide cells both constants were a median 2% above those of a method in VASP, whose static constant erred by about 25% against measured oxides. That one was 1.6 to 1.8 times too high for five of nine films with much La or Zr, and only 0.4 to 0.6 of the four highest measured constants, those of Nb₂O₅, SrTa₂O₆, LaLuO₃ and a bismuth borate.", "electronic_dielectric_constant": 5.23, "static_dielectric_constant": 27.5, "mean_born_charges_e": {"O": -2.6, "Ti": 4.95, "Zr": 5.53}}, "run_times": ["r²SCAN+rVV10 relaxation, perturbation theory with a field and Allen–Feldman sums in our DFT code (102 atoms): 712 s on 16 vCPUs (AMD EPYC)."]}